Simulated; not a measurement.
{"material": "amorphous Si₂N₂O", "defect": "interstitial Ag", "method": "These results are calculated by density functional theory, in the hybrid HSE06 unless a key names another functional. The film is modelled by 6 periodic cells, with no surface, which were chosen from 32 for a low energy, a wide gap and few dangling bonds. First the learned potential PET-MAD-S 1.6 quenched 1 from the melt at about 60 K/ps, with springs to keep hot anions from pairing; learned NEP potentials quenched 5 from the melt at about 4 K/ps and a chosen density, with springs against gas molecules, and the learned PET-MAD-S 1.6 annealed those. r²SCAN then aged each by keeping whichever of over 100 local disturbances lowered it, and r²SCAN+rVV10 relaxed it to zero stress. Plain r²SCAN then relaxed its atoms once more. Each site is a random hollow of a cell. The film only relaxes about the defect, and isn't melted or annealed with it, so an impurity that was there during growth may be bonded otherwise. The search can move the defect by a bond or more, and to another place at each charge. Our plane-wave PAW DFT code relaxed each charge at fixed volume and spin, first in r²SCAN (500 eV) from distorted starts and from the neighbouring charges' structures, and then in HSE06 (450 eV) from the best of those, at the k-point (¼, ¼, ¼), with Γ too for the band edges. Spin–orbit coupling and zero-point motion are left out. Charged cells have Kumagai and Oba's correction, and vertical levels that of Gake et al., both in our own code, with the film's dielectric constants from perturbation theory in r²SCAN, at Γ in one to three of its cells.", "known_error": "In our tests, mostly on vacancies, H and main-group guests in oxides and nitrides, a site's thermodynamic level in HSE06 moved by 0.05 eV in VASP at the same structures (root mean square), by 0.2 in a cell four times as large, and by 0.2 with 60% more starts, which moved a mean of six sites by 0.1. Most hardly moved, and a few by 1 eV or more. Those starts moved HSE06's vertical levels by 0.4 eV, and formation energies in both HSE06 and r²SCAN by 0.2, apart from two sites in Si₃N₄. Where we compared them, HSE06's gaps of such cells lay from about 1.5 eV under measured ones (SiO₂ and AlN) to about 1 over (Nb₂O₅), so whether a level near an edge is in a real film's gap isn't settled.", "check_against_measurements": "We found no measured level of an identified defect in an amorphous nitride. In HSE06, eleven vertical levels in amorphous oxides were 0.9 eV from measured absorption, photoemission and detrapping energies (root mean square), which misses our bar of 0.6, though an absorption also has the attraction that these leave out. The error in a change was 1.2 eV, against 2.1 for predicting none. HSE06's thermodynamic levels in two silicate glasses failed against redox potentials in melts: under 80% of pairs were in order, and changes were worse than predicting none. A melt compensates each charge and these cells don't, and the errors follow the defect's charge, by about 1 eV for each unit.", "definitions": "A level is the Fermi level at which two relaxed charges are equal in energy, whatever barrier lies between them. A vertical level keeps the atoms of its first charge, and has no attraction between electron and hole. Each method's edges are its own highest filled and lowest empty levels of the same cell with nothing added. They can be tail states, and they and the film's own traps can lie on the miscoordinated atoms that a fast quench leaves. U is the level at which a charge gains an electron less that at which it loses one. It is given only at sites where every carrier is on or beside the defect, and the spin on the Ag changes in both steps with no bond between anions made or broken, so its mean needn't be the difference of the mean levels. A carrier counts as spread if under about half of it lies in a sphere of 15 atoms' volume. So small a cell can't hold a shallow, hydrogen-like state. A state with no unpaired electron is spin-restricted. Each method has its own state of each charge, which is the lowest that it found, except that one with a spread carrier has to be 0.7 eV lower to count, and one with a carrier trapped elsewhere 0.5 eV. Charges that weren't tried can be lower, as the film itself can trap further carriers. A bond is any contact within 0.45 Å of the covalent radii's sum that no third atom bridges at over 80°. Formation energies have the Fermi level at the method's own valence edge, and exchange atoms with fcc Ag. They leave out what the glass itself gained, where undoing the defect shows a gain. If the Ag held all the change, its formal valence would be the charge. An atom's spin or share is that in its Voronoi cell.", "charges_tried": ["+2", "+1", "0", "−1"], "charges_left_out_as_too_large_for_the_cell": ["+3"], "site": "5 of 6", "place_angstrom": [2.5, 7.15, 6.03], "the_host_cells_atoms_by_number_of_bonds_in_r2scan": {"N": {"2": 1, "3": 41, "4": 2}, "O": {"2": 22}, "Si": {"4": 43, "5": 1}}, "structure_before_relaxing_made_from_the_r2scan_host": {"lattice_angstrom": [[11.337, 0.254, -0.166], [0.25, 10.984, -0.148], [-0.163, -0.148, 10.613]], "positions_angstrom": {"N1": [8.77, 9.13, 2.86], "N2": [8.17, 6.69, 4.06], "N3": [2.21, 6.44, 2.21], "N4": [10.74, 3.15, 1.56], "N5": [10.92, 9.67, 0.27], "N6": [0.51, 2.91, 10.1], "N7": [9.17, 7.46, 9.51], "N8": [11.46, 5.09, 3.51], "N9": [9.17, 4.62, 10.14], "N10": [5.64, 9.97, 2.73], "N11": [2.77, 4.83, 10.33], "N12": [8.68, 7.69, 6.68], "N13": [3.48, 1.18, 2.65], "N14": [6.34, 8.63, 5.38], "N15": [10.79, 10.63, 2.88], "N16": [7.32, 0.22, 6.13], "N17": [9.13, 4.55, 5.44], "N18": [8.39, 0.29, 0.86], "N19": [7.36, 4.24, 8.06], "N20": [2.13, 9.41, 2.17], "N21": [6.39, 2.25, 1.66], "N22": [6.63, 4.73, 0.22], "N23": [3.69, 10.61, 0.24], "N24": [2.83, 3.4, 8.26], "N25": [6.66, 5.74, 5.85], "N26": [4.66, 9.15, 8.93], "N27": [-0.02, 8.02, 7.86], "N28": [7.24, 9.33, 8.19], "N29": [7.6, 2.59, 5.81], "N30": [10.2, 1.32, 5.37], "N31": [10.31, 1.21, 9.96], "N32": [4.44, 4.2, 2.03], "N33": [9.78, 2.94, 7.61], "N34": [3.45, 2.3, 0.21], "N35": [5.73, 0.41, 10.11], "N36": [-0.3, 5.66, 1.09], "N37": [4.19, 8.08, 0.94], "N38": [4.15, 10.43, 4.59], "N39": [1.0, 0.55, 1.45], "N40": [5.65, 1.64, 4.31], "N41": [7.08, 4.03, 3.27], "N42": [8.21, 1.09, 3.54], "N43": [3.41, 0.74, 8.56], "N44": [2.04, 3.66, 2.07], "O45": [8.64, 6.83, 1.38], "O46": [0.62, 1.98, 3.82], "O47": [2.84, 9.79, 6.75], "O48": [6.75, 6.8, 8.35], "O49": [4.02, 7.91, 3.65], "O50": [6.67, 9.06, 0.22], "O51": [5.06, 2.29, 6.97], "O52": [0.52, 1.46, 7.72], "O53": [2.27, 8.54, 9.3], "O54": [2.73, 1.44, 6.12], "O55": [5.36, 10.58, 6.89], "O56": [0.43, 7.13, 10.02], "O57": [11.25, 7.84, 2.88], "O58": [0.29, 3.57, 5.98], "O59": [11.05, 6.5, 5.73], "O60": [10.46, 8.98, 5.14], "O61": [1.41, 10.69, 4.75], "O62": [4.72, 5.31, 7.98], "O63": [9.66, 9.9, 8.8], "O64": [2.25, 6.2, 8.05], "O65": [7.69, 2.3, 9.94], "O66": [6.42, 7.59, 2.35], "Si67": [3.5, 2.73, 1.89], "Si68": [10.39, 7.86, 6.36], "Si69": [8.01, 7.57, 2.63], "Si70": [0.58, 3.35, 2.93], "Si71": [7.11, 1.43, 0.35], "Si72": [10.76, 5.04, 5.11], "Si73": [2.3, 3.22, 9.9], "Si74": [8.93, 10.81, 2.35], "Si75": [6.29, 5.47, 7.53], "Si76": [9.74, 10.73, 10.17], "Si77": [7.59, 3.95, 9.79], "Si78": [2.58, -0.01, 1.77], "Si79": [4.69, 0.44, 3.59], "Si80": [3.08, 7.94, 2.29], "Si81": [6.16, 4.05, 1.64], "Si82": [10.33, 8.99, 3.55], "Si83": [6.17, 1.63, 5.98], "Si84": [8.44, 3.68, 6.85], "Si85": [0.15, 1.75, 0.7], "Si86": [1.32, 7.36, 8.69], "Si87": [10.75, 4.36, 0.34], "Si88": [8.49, 1.17, 5.27], "Si89": [0.49, 6.15, 2.53], "Si90": [9.52, 6.41, 0.11], "Si91": [6.78, 9.85, 6.6], "Si92": [10.94, 2.48, 6.42], "Si93": [6.19, 9.74, 9.46], "Si94": [2.82, 10.85, 5.51], "Si95": [10.83, 2.22, 8.73], "Si96": [7.42, 7.27, 5.51], "Si97": [6.92, 2.29, 3.3], "Si98": [4.01, 0.77, 10.15], "Si99": [7.69, 5.04, 4.53], "Si100": [-0.05, 0.58, 4.32], "Si101": [3.54, 8.89, 10.19], "Si102": [3.5, 2.04, 7.45], "Si103": [8.02, 7.8, 8.29], "Si104": [5.09, 9.05, 4.19], "Si105": [0.59, 9.96, 1.65], "Si106": [10.56, 8.5, 9.36], "Si107": [3.0, 5.06, 1.48], "Si108": [4.04, 10.19, 7.76], "Si109": [3.27, 5.05, 8.63], "Si110": [5.71, 8.76, 1.49], "Ag111": [2.5, 7.15, 6.03]}}, "gap_in_hse06_ev": 4.71, "gap_in_r2scan_ev": 3.81, "levels": [{"charges": "+2/+1", "above_valence_edge_in_hse06_ev": -0.27, "below_conduction_edge_in_hse06_ev": 4.99, "above_valence_edge_in_r2scan_ev": -0.83, "notes_on_hse06": ["Here it lies below the valence edge, so charge +2 is at best metastable.", "Here a carrier lies mainly on the film's atoms beyond the defect's first neighbours at charge +2, in a trap that the film has anyway or that the defect made."]}, {"charges": "+1/0", "above_valence_edge_in_hse06_ev": 3.05, "below_conduction_edge_in_hse06_ev": 1.66, "above_valence_edge_in_r2scan_ev": 2.42}, {"charges": "0/−1", "above_valence_edge_in_hse06_ev": 3.5, "below_conduction_edge_in_hse06_ev": 1.21, "above_valence_edge_in_r2scan_ev": 2.74}], "vertical_levels": [{"from_charge": "+1", "to_charge": "0", "above_valence_edge_in_hse06_ev": 4.13, "below_conduction_edge_in_hse06_ev": 0.58}, {"from_charge": "0", "to_charge": "+1", "above_valence_edge_in_hse06_ev": 1.7, "below_conduction_edge_in_hse06_ev": 3.02}, {"from_charge": "0", "to_charge": "−1", "above_valence_edge_in_hse06_ev": 4.57, "below_conduction_edge_in_hse06_ev": 0.14}, {"from_charge": "−1", "to_charge": "0", "above_valence_edge_in_hse06_ev": 0.87, "below_conduction_edge_in_hse06_ev": 3.84}], "u_by_charge_in_hse06_ev": {"0": 0.45}, "states_in_hse06": [{"charge": "+2", "unpaired_electrons": 1, "carriers": "some trapped elsewhere in the film", "formation_energy_in_r2scan_ev": 0.87, "correction_included_in_hse06_ev": 1.65, "bonds_of_the_added_Ag": "N at 2.42, N at 2.52 Å", "atoms_with_most_spin": [{"atom": "N22", "spin": 0.84, "from_the_added_atom_angstrom": 4.5, "bonds": "Si at 1.73, Si at 1.76 Å"}], "unpaired_electrons_tried_in_either_method": [1], "starts": {"HSE06": 2, "r²SCAN": 18}, "largest_force_ev_per_angstrom": 0.017, "relaxed_positions_of_atoms_that_moved_over_0.15_angstrom": {"Ag111": [4.77, 5.46, 4.23]}}, {"charge": "+1", "unpaired_electrons": 0, "carriers": "on or beside the defect", "lowest_of_the_charges_tried_at_fermi_levels": "below 3.05 eV", "formation_energy_in_r2scan_ev": 0.05, "correction_included_in_hse06_ev": 0.56, "bonds_of_the_added_Ag": "N at 2.40, N at 2.42 Å", "unpaired_electrons_tried_in_either_method": [0, 2], "starts": {"HSE06": 1, "r²SCAN": 13}, "largest_force_ev_per_angstrom": 0.019, "relaxed_positions_of_atoms_that_moved_over_0.15_angstrom": {"Ag111": [4.8, 5.3, 4.22]}}, {"charge": "0", "unpaired_electrons": 1, "carriers": "on or beside the defect", "lowest_of_the_charges_tried_at_fermi_levels": "above 3.05 eV and below 3.50 eV", "formation_energy_in_r2scan_ev": 2.46, "bonds_of_the_added_Ag": "none", "atoms_with_most_spin": [{"atom": "Ag111", "spin": 0.67}], "unpaired_electrons_tried_in_either_method": [1], "starts": {"HSE06": 1, "r²SCAN": 23}, "largest_force_ev_per_angstrom": 0.008, "relaxed_positions_of_atoms_that_moved_over_0.15_angstrom": {"Ag111": [3.76, 4.71, 4.84]}}, {"charge": "−1", "unpaired_electrons": 0, "carriers": "on or beside the defect", "lowest_of_the_charges_tried_at_fermi_levels": "above 3.50 eV", "formation_energy_in_r2scan_ev": 5.21, "correction_included_in_hse06_ev": -0.08, "bonds_of_the_added_Ag": "Si at 2.42 Å", "unpaired_electrons_tried_in_either_method": [0], "starts": {"HSE06": 1, "r²SCAN": 20}, "largest_force_ev_per_angstrom": 0.015, "relaxed_positions_of_atoms_that_moved_over_0.15_angstrom": {"Si67": [3.44, 3.07, 2.97], "Si78": [2.62, 0.14, 1.75], "Ag111": [3.57, 4.11, 5.15]}}]}